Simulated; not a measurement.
{"formula": "Li5Cr2O8", "space_group": "P-1", "property": "band gap", "method": {"name": "HSE06, without phonons or spin–orbit coupling", "program": "dft", "known_error": "In our tests on 44 magnetic insulators of 3d metals, HSE06 missed the measured gap, mostly an edge of absorption, by 0.7 eV on average, and was usually too wide."}, "notes": ["The least direct gap is taken within one spin.", "HSE06's band edges were sought on its k-mesh, at points where the ground state's bands lie at or near their edges, and where its own levels pointed to a narrower gap. So a place that symmetry doesn't fix is usually taken from those bands, and is only rough.", "HSE06 can hold up moments and open a false gap in a compound that is really a metal, as many with one d electron or a mixed valence are.", "Coordinates of k are in the reciprocal axes of the conventional cell.", "The remaining notes are on the crystal's structure and ground state.", "r²SCAN+U can choose the wrong magnetic order, or give one to a crystal that really has none."], "caution": "Some of these results are doubtful; see the notes after them.", "values": {"band_gap_eV": 0.26, "gap_type": "indirect", "valence_top_at": "near k = (0.23, 0.4, 0.04)", "conduction_bottom_at": "zone-boundary point k = (0.5, 0, −0.5)", "least_direct_gap_eV": 0.47, "least_direct_gap_at": "zone-boundary point k = (0.5, 0.5, 0)", "sizes_of_the_largest_moments_within_atomic_spheres_μB": {"Cr": 0.7}}, "structure": {"cell": {"a": 5.174, "b": 5.214, "c": 7.766, "alpha": 70.68, "beta": 85.51, "gamma": 61.81}, "sites": [["Li", "1a", 0, 0, 0], ["Li", "2i", 0.2118, 0.3437, 0.1757], ["Li", "2i", 0.2472, 0.9932, 0.527], ["Cr", "2i", 0.3666, 0.3443, 0.7675], ["O", "2i", 0.1072, 0.6919, 0.6364], ["O", "2i", 0.2003, 0.2525, 0.9524], ["O", "2i", 0.3447, 0.6335, 0.1781], ["O", "2i", 0.4751, 0.078, 0.6628]], "relaxed_in": "r²SCAN+U (U = 1 eV on Cr)", "starting_structure": "a calculated one from the Alexandria database"}, "ground_state": {"method": "r²SCAN+U", "program": "dft", "energy_above_hull_meV_per_atom": 47, "band_gap_eV": 0.0, "magnetic_order": "ferromagnetic", "kind_of_order_is_decided_in_this_method": false}, "notes_on_the_results": {"notes": ["Those differ slightly, which adds to the error of any difference between the runs, and can by itself fail a check.", "Both edges belong to the majority spin.", "The remaining notes are on the crystal's structure and ground state.", "The crystal's relaxation moved far from the starting structure.", "The crystal's relaxation began in space group P1 with 15 atoms in the primitive cell, and ended within 0.03 Å of the higher symmetry of space group P-1.", "The magnetic order is undecided, since the lowest states are too close to rank with confidence.", "The magnetic order is in doubt, since the runs that ranked the orders may have filled the orbitals differently.", "The crystal comes out as a metal with its U, which suits insulators: a U favours moments, and an order of charges or orbitals that would open a gap can be missed."]}, "run_times": {"this_property": ["HSE06 single point with band energies, 3 runs (15 atoms, 90 k-points, spin-polarised): from 39 min (bands at 7 k-points) to 61 min (bands at 11 k-points) on 16 vCPUs (Intel Xeon), summing to 2.3 h.", "PBEsol+U single point (15 atoms, 18 k-points, spin-polarised): 19 s on 4 vCPUs (Intel Xeon).", "PBEsol+U search for the lowest filling of the orbitals (15 atoms, 18 k-points, spin-polarised, light settings): 3.3 min on 4 vCPUs (Intel Xeon).", "PBEsol+U single point (15 atoms, 18 k-points, spin-polarised): 24 s on 4 vCPUs (Intel Xeon).", "Together these used 38 vCPU-hours."]}}